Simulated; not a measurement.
{"material": "amorphous Hf₁O₁.₇₁N₀.₁₉ on monolayer MoS₂", "family": "amorphous insulators on monolayer channels", "design": {"channel": "MoS2", "host": "Hf", "guest": null, "share": 0.3, "nitrogen": 0.1}, "what": "one periodic stack of amorphous Hf₁O₁.₇₁N₀.₁₉ and monolayer MoS₂, with two interfaces", "formula": "Hf38Mo12H8N8O68S24", "method": "A stack is periodic, with one perfect trigonal prismatic sheet of 12 formula units between the two faces of a film of the insulator. The film was melted and quenched alone by the learned potential PET-MAD, with every mass set to 25 u, and four hydrogens on each face, which extra anions balance (two H₂O in an oxide). Restraints kept it within 21 Å, the anions apart, and each hydrogen on an anion near its face. That potential, with D3's dispersion, laid the sheet on the film and set the stack's height. Then r²SCAN+rVV10 relaxed its atoms for up to about eight steps at Γ, and r²SCAN at one other k-point lined up the sheet and the film's middle by the potentials at their atoms. The insulator's edges are medians over 6 cells of the glass alone, which PET-MAD quenched and r²SCAN relaxed. They are from PBE0 with 1/ε∞ of exact exchange, in one snapshot of PET-MAD's zero-point and 300 K vibrations. The sheet is cut from the 2H crystal, as r²SCAN+rVV10 relaxes that. Its edges are the free sheet's in HSE06, each moved as spin–orbit coupling moves r²SCAN's. The code is our DFT code, but for the crystal, the spin–orbit shifts and the glass's ε∞, which are VASP's.", "check_against_measurements": {"summary": "This method failed its check, against 20 barriers for holes by photoemission on MoS₂ and WS₂ of one or more layers. A change of insulator was 1.31 eV off (root mean square), where 0.5 was allowed and predicting no change gives 1.28. The values were 1.0 eV off, and the worst, one each of TiO₂ and ZnO, 2.5 eV. Three changes of channel on silica were 0.95 eV off, against 0.57. Six conduction edges by internal photoemission were from 0.4 eV too low to 1.4 eV too high. These figures are from before hydrogen was tethered to the anions in the melt. The channel's gap, which the barrier for electrons subtracts, is unchecked, as are the density, the permittivity and the bonds.", "properties": {}}, "caveats": ["The barriers rest on the dipoles of the film's faces, which the potential and the assumed amount of hydrogen set, and the standard errors leave that out. The potential feels no long-range field, and nothing keeps a film unpolarised. So a stack's barriers are for the film's middle, between faces whose own can differ by 2 eV. An insulator that is grown on a sheet may meet it quite differently, and its screening of the sheet's gap isn't included.", "A stack has a gap if r²SCAN gives it over 0.3 eV at its one k-point. The others are averaged in, and the mean is unsound if they are the majority.", "By our own rule, a cell is partly crystallised if its cations' strongest Bragg peak is over half a perfect crystal's. Glassy ones have 0.15 to 0.4 of it, and some lie between.", "The hybrid's gaps of these glasses can miss those of real films by about 2 eV either way. Silica's is 9.9 eV against a measured 8.9 (Afanas'ev and Stesmans, 2000).", "The quick quench leaves defects in some films, such as molecules of water, or silicon with under four anions."], "against_photoemission": "This very pair wasn't compared. In the check's HfO₂ on multilayer MoS₂, the barrier for holes is 0.19 eV above the median of 2 series of measurements (whose values span 0.2 eV). Nitrogen moves the valence edge, and this design may miss by another amount.", "this_stack": {"electron_barrier_ev": 2.775, "hole_barrier_ev": 0.43, "r2scan_gap_at_one_k_point_ev": 1.259}, "mean_of_all_stacks": {"electron_barrier_ev": 2.334, "hole_barrier_ev": 0.873, "percent_with_a_gap": 100.0}, "partly_crystallised": false, "strongest_bragg_peak_of_the_cations": 0.291, "closest_pair_across_without_hydrogen": {"atoms": "S–O", "angstrom": 2.92}, "hydrogens_on_no_anion": 0, "oxygens_with_two_or_more_hydrogens": 1, "quench_ps": 14.4, "structure_from_learned_potential": {"lattice_angstrom": [[11.0, 0.0, 0.0], [-5.5, 9.526, 0.0], [0.0, 0.0, 22.85]], "sites_fractional": [["Mo", 0.1715, 0.6587, 0.0689], ["S", 0.8366, 0.3235, 0.0026], ["S", 0.8379, 0.326, 0.1372], ["Mo", 0.3378, 0.9908, 0.0691], ["S", 0.0055, 0.6591, 0.0006], ["S", 0.0052, 0.6596, 0.1368], ["Mo", 0.1711, 0.1585, 0.0688], ["S", 0.8382, 0.8265, 0.0004], ["S", 0.8401, 0.8269, 0.1349], ["Mo", 0.3377, 0.4921, 0.0685], ["S", 0.0047, 0.1592, 0.0008], ["S", 0.0047, 0.1585, 0.1372], ["Mo", 0.5043, 0.8254, 0.0688], ["S", 0.1709, 0.4917, 0.001], ["S", 0.1721, 0.4925, 0.137], ["Mo", 0.5047, 0.3248, 0.0687], ["S", 0.1714, 0.9922, 0.0009], ["S", 0.1707, 0.9914, 0.1367], ["Mo", 0.671, 0.6588, 0.068], ["S", 0.3383, 0.3255, 0.0006], ["S", 0.3382, 0.3261, 0.1365], ["Mo", 0.8376, 0.9931, 0.0685], ["S", 0.5039, 0.659, 0.0004], ["S", 0.5041, 0.6585, 0.1364], ["Mo", 0.6698, 0.1568, 0.0694], ["S", 0.3379, 0.8245, 0.0008], ["S", 0.3377, 0.8248, 0.137], ["Mo", 0.8385, 0.4931, 0.069], ["S", 0.5042, 0.1571, 0.0011], ["S", 0.505, 0.1587, 0.1369], ["Mo", 0.0056, 0.8253, 0.0682], ["S", 0.6717, 0.4914, 0.0002], ["S", 0.6713, 0.4927, 0.1366], ["Mo", 0.0056, 0.3253, 0.0695], ["S", 0.6705, 0.9919, 0.0008], ["S", 0.6707, 0.9915, 0.1371], ["O", 0.0302, 0.0401, 0.4405], ["Hf", 0.3916, 0.5748, 0.7948], ["O", 0.0001, 0.349, 0.6499], ["Hf", 0.0291, 0.1379, 0.3616], ["O", 0.0332, 0.2922, 0.4342], ["Hf", 0.5657, 0.5762, 0.5908], ["Hf", 0.4349, 0.2897, 0.7787], ["O", 0.002, 0.7908, 0.4422], ["O", 0.2058, 0.2528, 0.317], ["O", 0.3246, 0.5507, 0.4229], ["Hf", 0.2106, 0.3814, 0.4876], ["O", 0.8384, 0.0082, 0.523], ["O", 0.9965, 0.5922, 0.6653], ["O", 0.5587, 0.2887, 0.8666], ["O", 0.3574, 0.161, 0.2519], ["O", 0.2923, 0.9517, 0.8734], ["O", 0.8288, 0.9304, 0.7531], ["Hf", 0.8481, 0.1869, 0.6961], ["Hf", 0.3609, 0.2394, 0.6121], ["O", 0.1614, 0.5425, 0.5118], ["Hf", 0.5171, 0.032, 0.4421], ["O", 0.1478, 0.7228, 0.7812], ["O", 0.4413, 0.4981, 0.5055], ["Hf", 0.9227, 0.7235, 0.6154], ["O", 0.6075, 0.7082, 0.7864], ["O", 0.5086, 0.7158, 0.5539], ["Hf", 0.6642, 0.9064, 0.5842], ["Hf", 0.0902, 0.5412, 0.8162], ["Hf", 0.8743, 0.1973, 0.4913], ["Hf", 0.5059, 0.0889, 0.6953], ["Hf", 0.0185, 0.7868, 0.3506], ["O", 0.8849, 0.4338, 0.7757], ["O", 0.7078, 0.7303, 0.2547], ["Hf", 0.8182, 0.7493, 0.7865], ["O", 0.952, 0.9295, 0.3263], ["Hf", 0.0873, 0.6619, 0.4699], ["O", 0.6496, 0.4317, 0.7672], ["O", 0.5239, 0.4139, 0.3776], ["O", 0.4526, 0.1097, 0.7792], ["O", 0.9969, 0.9137, 0.6546], ["O", 0.0508, 0.936, 0.5417], ["O", 0.2408, 0.5579, 0.6391], ["N", 0.9561, 0.6127, 0.5455], ["O", 0.1793, 0.5092, 0.7472], ["Hf", 0.2321, 0.705, 0.6966], ["Hf", 0.7864, 0.4682, 0.6993], ["Hf", 0.8665, 0.8531, 0.4807], ["Hf", 0.7327, 0.4728, 0.3774], ["O", 0.9368, 0.4494, 0.8829], ["O", 0.714, 0.2649, 0.673], ["O", 0.4146, 0.1358, 0.4619], ["O", 0.7783, 0.7528, 0.5581], ["Hf", 0.341, 0.4429, 0.3503], ["O", 0.3891, 0.4353, 0.628], ["O", 0.5358, 0.3552, 0.5556], ["O", 0.7835, 0.3572, 0.3267], ["Hf", 0.4645, 0.3409, 0.4666], ["N", 0.1668, 0.1832, 0.6513], ["O", 0.2646, 0.2049, 0.5259], ["Hf", 0.4954, 0.7076, 0.4655], ["Hf", 0.3408, 0.7209, 0.339], ["Hf", 0.041, 0.0441, 0.7267], ["O", 0.3269, 0.8531, 0.2841], ["O", 0.1684, 0.6991, 0.386], ["N", 0.8327, 0.0406, 0.6404], ["N", 0.7317, 0.5314, 0.6208], ["O", 0.0291, 0.8912, 0.7878], ["Hf", 0.1936, 0.0186, 0.4699], ["Hf", 0.1981, 0.3781, 0.6822], ["Hf", 0.7547, 0.4359, 0.5451], ["O", 0.2575, 0.8712, 0.4949], ["N", 0.6852, 0.7637, 0.4352], ["O", 0.9523, 0.2602, 0.3238], ["Hf", 0.063, 0.5134, 0.593], ["O", 0.8062, 0.0222, 0.3825], ["O", 0.5058, 0.6719, 0.3326], ["O", 0.3037, 0.9147, 0.7085], ["O", 0.4146, 0.7392, 0.7389], ["O", 0.0569, 0.2608, 0.5465], ["N", 0.5636, 0.9672, 0.5212], ["O", 0.2294, 0.1274, 0.7726], ["O", 0.3521, 0.4122, 0.7428], ["Hf", 0.3814, 0.9081, 0.5714], ["O", 0.8413, 0.6751, 0.7146], ["O", 0.9955, 0.631, 0.2996], ["O", 0.6842, 0.4435, 0.4645], ["O", 0.8531, 0.3265, 0.5473], ["O", 0.6556, 0.0487, 0.7368], ["O", 0.5217, 0.923, 0.6408], ["Hf", 0.0186, 0.4814, 0.3387], ["N", 0.2152, 0.5187, 0.316], ["O", 0.4612, 0.2536, 0.6903], ["Hf", 0.6256, 0.8522, 0.7197], ["O", 0.2113, 0.7512, 0.6086], ["O", 0.808, 0.6266, 0.8542], ["Hf", 0.7217, 0.8193, 0.3451], ["O", 0.9301, 0.5098, 0.4171], ["O", 0.7265, 0.1844, 0.4345], ["Hf", 0.7557, 0.4348, 0.8414], ["O", 0.6249, 0.7404, 0.6507], ["O", 0.2083, 0.9774, 0.375], ["O", 0.8005, 0.6701, 0.3553], ["O", 0.6808, 0.9647, 0.2904], ["O", 0.453, 0.8342, 0.4136], ["O", 0.4308, 0.4327, 0.8437], ["O", 0.2785, 0.2996, 0.424], ["O", 0.0228, 0.218, 0.7406], ["O", 0.2629, 0.5738, 0.8558], ["Hf", 0.2395, 0.9454, 0.7916], ["Hf", 0.0128, 0.0717, 0.5915], ["N", 0.5327, 0.0918, 0.3536], ["Hf", 0.7392, 0.1494, 0.3424], ["O", 0.4042, 0.0775, 0.6074], ["Hf", 0.3564, 0.0338, 0.3121], ["H", 0.6319, 0.9405, 0.2536], ["H", 0.619, 0.6906, 0.2341], ["H", 0.7801, 0.7751, 0.2248], ["H", 0.3001, 0.2037, 0.26], ["H", 0.2433, 0.9183, 0.9099], ["H", 0.4538, 0.433, 0.8842], ["H", 0.9514, 0.4457, 0.9244], ["H", 0.5188, 0.1916, 0.8783]]}, "structure_after_r2scan": {"lattice_angstrom": [[11.0, 0.0, 0.0], [-5.5, 9.526, 0.0], [0.0, 0.0, 22.85]], "sites_fractional": [["Mo", 0.1858, 0.6316, 0.0724], ["S", 0.851, 0.2975, 0.0048], ["S", 0.8515, 0.2985, 0.1412], ["Mo", 0.3521, 0.9649, 0.0728], ["S", 0.0195, 0.6323, 0.0046], ["S", 0.0193, 0.6321, 0.141], ["Mo", 0.1851, 0.1323, 0.0725], ["S", 0.8529, 0.7993, 0.0033], ["S", 0.8526, 0.7987, 0.1393], ["Mo", 0.3506, 0.4646, 0.071], ["S", 0.0191, 0.1329, 0.0039], ["S", 0.0182, 0.1318, 0.141], ["Mo", 0.5183, 0.799, 0.0711], ["S", 0.1836, 0.4647, 0.0034], ["S", 0.1856, 0.465, 0.1407], ["Mo", 0.5183, 0.2984, 0.0722], ["S", 0.1852, 0.9653, 0.0049], ["S", 0.1852, 0.9652, 0.1411], ["Mo", 0.6853, 0.6316, 0.0712], ["S", 0.3516, 0.2975, 0.0033], ["S", 0.3518, 0.3002, 0.14], ["Mo", 0.8522, 0.966, 0.0718], ["S", 0.5183, 0.6317, 0.0027], ["S", 0.5171, 0.6313, 0.1387], ["Mo", 0.6843, 0.1315, 0.0724], ["S", 0.3511, 0.7987, 0.0035], ["S", 0.3529, 0.798, 0.1407], ["Mo", 0.8517, 0.4652, 0.0727], ["S", 0.5177, 0.1311, 0.0041], ["S", 0.5186, 0.1321, 0.1411], ["Mo", 0.0191, 0.7986, 0.0723], ["S", 0.6856, 0.4644, 0.0034], ["S", 0.6846, 0.4658, 0.1406], ["Mo", 0.0186, 0.2987, 0.0726], ["S", 0.6856, 0.9664, 0.0033], ["S", 0.6845, 0.9645, 0.14], ["O", 0.028, 0.0442, 0.4402], ["Hf", 0.3833, 0.5841, 0.7938], ["O", 0.9952, 0.3567, 0.6493], ["Hf", 0.0292, 0.1459, 0.3628], ["O", 0.0241, 0.2903, 0.4356], ["Hf", 0.5633, 0.5899, 0.5877], ["Hf", 0.4272, 0.301, 0.7763], ["O", 0.005, 0.7997, 0.4415], ["O", 0.2018, 0.2569, 0.3131], ["O", 0.306, 0.5431, 0.4194], ["Hf", 0.202, 0.382, 0.4866], ["O", 0.8347, 0.0133, 0.5217], ["O", 0.9867, 0.5955, 0.6649], ["O", 0.555, 0.299, 0.8689], ["O", 0.3719, 0.1772, 0.2503], ["O", 0.2914, 0.9683, 0.8731], ["O", 0.8206, 0.937, 0.7512], ["Hf", 0.8419, 0.1953, 0.695], ["Hf", 0.3571, 0.2526, 0.6109], ["O", 0.1546, 0.5463, 0.511], ["Hf", 0.518, 0.0402, 0.4432], ["O", 0.14, 0.7315, 0.7811], ["O", 0.4346, 0.5024, 0.502], ["Hf", 0.9227, 0.7322, 0.6152], ["O", 0.5991, 0.7147, 0.784], ["O", 0.5241, 0.7375, 0.5405], ["Hf", 0.6577, 0.9221, 0.5812], ["Hf", 0.082, 0.549, 0.8151], ["Hf", 0.8661, 0.2026, 0.4943], ["Hf", 0.4997, 0.099, 0.6948], ["Hf", 0.0193, 0.7908, 0.3493], ["O", 0.8762, 0.4379, 0.7755], ["O", 0.6904, 0.7177, 0.2568], ["Hf", 0.8104, 0.7578, 0.7854], ["O", 0.9555, 0.9347, 0.3251], ["Hf", 0.0848, 0.6685, 0.4692], ["O", 0.6428, 0.4428, 0.7669], ["O", 0.5188, 0.4263, 0.3769], ["O", 0.4485, 0.123, 0.7785], ["O", 0.99, 0.9227, 0.6542], ["O", 0.0525, 0.9448, 0.5423], ["O", 0.2356, 0.5704, 0.638], ["N", 0.9501, 0.6187, 0.5435], ["O", 0.172, 0.5171, 0.7464], ["Hf", 0.2242, 0.7146, 0.6961], ["Hf", 0.7758, 0.476, 0.6979], ["Hf", 0.8692, 0.8587, 0.4819], ["Hf", 0.728, 0.4742, 0.3753], ["O", 0.9305, 0.4647, 0.8843], ["O", 0.7069, 0.2727, 0.6717], ["O", 0.411, 0.1416, 0.4612], ["O", 0.7798, 0.7597, 0.5586], ["Hf", 0.3342, 0.4428, 0.3481], ["O", 0.3829, 0.448, 0.6246], ["O", 0.5307, 0.3658, 0.5538], ["O", 0.7829, 0.365, 0.3231], ["Hf", 0.4585, 0.3442, 0.465], ["N", 0.1627, 0.1926, 0.6506], ["O", 0.2613, 0.2154, 0.5242], ["Hf", 0.4971, 0.6944, 0.4536], ["Hf", 0.3405, 0.7304, 0.3403], ["Hf", 0.0341, 0.053, 0.7262], ["O", 0.3348, 0.865, 0.2835], ["O", 0.1676, 0.705, 0.3848], ["N", 0.8258, 0.0489, 0.6388], ["N", 0.726, 0.5404, 0.6193], ["O", 0.0222, 0.8999, 0.7874], ["Hf", 0.1916, 0.0245, 0.4686], ["Hf", 0.1927, 0.3884, 0.6802], ["Hf", 0.7487, 0.4423, 0.544], ["O", 0.2558, 0.8765, 0.4945], ["N", 0.6979, 0.7707, 0.4321], ["O", 0.9546, 0.2716, 0.3244], ["Hf", 0.0561, 0.5199, 0.5919], ["O", 0.8103, 0.0292, 0.3777], ["O", 0.5062, 0.6831, 0.3431], ["O", 0.2982, 0.9246, 0.7095], ["O", 0.4067, 0.7475, 0.7385], ["O", 0.0512, 0.2678, 0.5474], ["N", 0.5742, 0.0138, 0.5277], ["O", 0.2235, 0.1367, 0.7714], ["O", 0.347, 0.4242, 0.7408], ["Hf", 0.3759, 0.9212, 0.5718], ["O", 0.835, 0.6837, 0.7139], ["O", 0.005, 0.6444, 0.2941], ["O", 0.6773, 0.4367, 0.4619], ["O", 0.8504, 0.3371, 0.5489], ["O", 0.6472, 0.0547, 0.7346], ["O", 0.5077, 0.9242, 0.6405], ["Hf", 0.0205, 0.4917, 0.3345], ["N", 0.2201, 0.5331, 0.3106], ["O", 0.4591, 0.2681, 0.6889], ["Hf", 0.6164, 0.8582, 0.7172], ["O", 0.2001, 0.7636, 0.6094], ["O", 0.7995, 0.6352, 0.8537], ["Hf", 0.7297, 0.8272, 0.3443], ["O", 0.9283, 0.5238, 0.4122], ["O", 0.7293, 0.1857, 0.4315], ["Hf", 0.7486, 0.4439, 0.8401], ["O", 0.6097, 0.747, 0.6466], ["O", 0.2104, 0.9834, 0.3738], ["O", 0.8023, 0.6713, 0.3521], ["O", 0.6719, 0.9655, 0.2899], ["O", 0.4518, 0.8383, 0.4207], ["O", 0.4201, 0.4386, 0.8426], ["O", 0.2685, 0.297, 0.4211], ["O", 0.0163, 0.2257, 0.7397], ["O", 0.2552, 0.5847, 0.8551], ["Hf", 0.2325, 0.9552, 0.7908], ["Hf", 0.0077, 0.0774, 0.5915], ["N", 0.5329, 0.1023, 0.3547], ["Hf", 0.7394, 0.1564, 0.3404], ["O", 0.3923, 0.0855, 0.6089], ["Hf", 0.3591, 0.0436, 0.3118], ["H", 0.6001, 0.9314, 0.2603], ["H", 0.6071, 0.6949, 0.2343], ["H", 0.7668, 0.7512, 0.2287], ["H", 0.3091, 0.2137, 0.2588], ["H", 0.2387, 0.9398, 0.909], ["H", 0.4486, 0.436, 0.8822], ["H", 0.9567, 0.4973, 0.9242], ["H", 0.5133, 0.1982, 0.8725]]}, "definitions": "The barrier for holes is the channel's valence edge less the insulator's, and that for electrons is the insulator's conduction edge less the channel's. By our own rule, the glass's valence edge passes over one filled level for every 20 anions, which in oxides usually puts it 0.2 to 0.7 eV under the highest, and with nitrogen can put it further. Its conduction edge passes over up to as many empty levels that are spread over fewer than ten atoms.", "run_times": ["r²SCAN and HSE06 on the channel in our DFT code, 2 runs (3 to 12 atoms): 8 to 30 s each on 16 vCPUs (AMD EPYC, Intel Xeon).", "melt, quench and vibrations of the glass with PET-MAD, 6 runs (99 atoms): 1,754 to 2,446 s each on 4 vCPUs (AMD EPYC).", "r²SCAN relaxation of the glass in our DFT code, 6 runs (99 atoms): 129 to 827 s each on 16 vCPUs (AMD EPYC, Intel Xeon).", "levels of the glass in our DFT code, once with HSE06 and twice with dielectric-dependent PBE0, 6 runs (99 atoms): 423 to 873 s each on 16 vCPUs (AMD EPYC, Intel Xeon).", "melt and quench of the film with PET-MAD, 16 runs (122 atoms): 1,343 to 2,650 s each on 4 vCPUs (AMD EPYC).", "relaxation of the sheet on the film with PET-MAD and D3, 16 runs (158 atoms): 455 to 1,662 s each on 4 vCPUs (AMD EPYC).", "r²SCAN+rVV10 relaxation of the stack in our DFT code, 16 runs (158 atoms): 114 to 162 s each on 16 vCPUs (AMD EPYC)."]}